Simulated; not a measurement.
{"formula": "ZnGaAlTe4", "space_group": "I-4", "property": "refractive index and optical absorption", "method": {"name": "r²SCAN+rVV10 by independent particles, moved to HSE06's gap, without excitons, local fields, phonons or spin–orbit coupling", "program": "dft", "known_error": "In our tests on 54 crystals with direct gaps over 1.2 eV, it missed the refractive index measured below the gap by 3% on average, while Abbe numbers were about a quarter too high, and absorption near the edge was often only half the measured."}, "notes": ["The onsets share the error of HSE06's gap. In our tests on 150 semiconductors to which it gave 1 to 4 eV, HSE06 missed the measured gap by 0.3 eV on average, and was up to about 1 eV too narrow in ionic ones.", "The remaining notes are on the crystal's structure and ground state.", "The gap in r²SCAN+rVV10 is typically 20 to 30% too narrow, by our tests.", "With spin–orbit coupling a gap in r²SCAN+rVV10 is usually too narrow, so it needn't be nearer the real one than the gap without."], "caution": "Some of these results are doubtful; see the notes after them.", "values": {"refractive_index_at_long_wavelengths": 2.83, "electronic_permittivity": 8.0, "refractive_index_at_589_nm": 3.17, "refractive_index_at_589_nm_by_polarisation": {"across c": 3.18, "along c": 3.16}, "birefringence_at_long_wavelengths": 0.008, "birefringence_at_589_nm": 0.015, "abbe_number": null, "onset_of_direct_absorption_at_1_per_μm_eV": 2.61, "onset_above_band_gap_eV": 0.67, "onset_of_direct_absorption_at_10_per_μm_eV": 2.82, "direct_absorption_at_589_nm_per_μm": 0, "efficiency_of_an_ideal_solar_cell_0.5_μm_thick_by_direct_absorption_percent": 7.8}, "structure": {"cell": {"a": 5.985, "c": 11.837}, "sites": [["Zn", "2a", 0, 0, 0], ["Ga", "2c", 0, 0.5, 0.25], ["Al", "2b", 0, 0, 0.5], ["Te", "8g", 0.2341, 0.263, 0.6328]], "relaxed_in": "r²SCAN+rVV10", "starting_structure": "a calculated one from the Open Quantum Materials Database"}, "ground_state": {"method": "r²SCAN+rVV10", "program": "dft", "energy_above_hull_meV_per_atom": 1, "magnetic_order": "none"}, "notes_on_the_results": {"notes": ["Every transition is moved up by 0.44 eV, which makes the least direct gap 2.50 eV, as in HSE06. The band gap in HSE06 is 1.94 eV, and without phonons nothing is absorbed between the two.", "The transition across r²SCAN+rVV10's least direct gap, at Γ, is allowed: its Kane energy 2|p|²/m is 1.25 eV, as a mean over polarisations (1.5 across c and 0.74 along c). That is summed over the 3 transitions within about 0.03 eV of the lowest. Another strong transition lies only 0.13 eV higher, and isn't counted.", "The polarisations' onsets lie close together: their spread, from where one reaches 1 per μm to where all do, is 0.04 eV.", "Up to 10 eV, the mean ε₂, smoothed, has peaks of 7.9 at 3.1 eV and 15 at 5.4 eV.", "The mean index rises by 0.4518 from 656 to 486 nm, for an Abbe number of 4.8, which doesn't count, since the crystal absorbs at or near those wavelengths.", "Sunlight (AM1.5G) offers 15.9 mA/cm² above the band gap of 1.94 eV, of which a film 500 nm thick on a mirror, with no reflection at its front, absorbs 5.3 by direct transitions. With only the radiative loss of a perfect absorber with that gap, a film's efficiency would be 7.8%. With so indirect a gap a real film also absorbs with a phonon's help, as silicon does, and could be far more efficient.", "Spin–orbit coupling, which is left out, narrows the least direct gap by 0.31 eV, and may move the onsets by as much. A solar cell's efficiency could be far from this one."]}, "run_times": {"this_property": ["HSE06 single point with band energies (7 atoms, 75 k-points, bands at 5 k-points): 33 s on 16 vCPUs (AMD EPYC).", "r²SCAN+rVV10 single point with independent-particle optics, 2 runs (7 atoms, 75 k-points): 33 s (1 k-point for the optics, 14 empty bands) and 2.0 min (38 empty bands) on 4 vCPUs (AMD EPYC).", "Together these used 19 vCPU-minutes."]}}